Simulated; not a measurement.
{"formula": "AgBr", "space_group": "Fm-3m", "property": "an insulator's optical gap, which is its quasiparticle gap less the exciton's binding", "method": {"name": "G₀W₀ with the Bethe–Salpeter equation, starting from the crystal as relaxed in r²SCAN", "program": "dft", "as_run": ["Optical gap by G₀W₀ and the Bethe–Salpeter equation, in the DFT code, from r²SCAN's states on its structure from r²SCAN. Spin–orbit coupling, phonons and the ions' screening are left out."], "by_quantity": ["optical gap: G₀W₀ and the Bethe–Salpeter equation, for the lowest exciton, which may be dark or indirect; estimated for the indirect exciton, with the direct one at 3.93 eV"], "in_general": "The lowest singlet exciton's binding energy is taken off G₀W₀'s gap from r²SCAN. Spin–orbit coupling, phonons and the ions' screening are left out. The result missed 45 measured optical gaps above 3 eV by 0.4 eV on average, against HSE06's 0.8. It averaged 0.3 eV too low above 5 eV. Those tests extrapolated the basis, where this calculation takes the DFT code's correction for it, and their errors needn't hold where compact d or f levels form a band edge. The DFT code calculates the quasiparticle levels and solves the equation. Our own scripts extrapolate both in k-points, apply the DFT code's correction for the incomplete basis, subtract the binding from the gap, and use the Wannier–Mott formula for an exciton that is too wide.", "caveats": ["No parameter was fitted to measurement, but r²SCAN is G₀W₀'s usual start here because it came nearest to measured gaps in tests, which may have included this crystal."]}, "notes": ["Optical gap by G₀W₀ and the Bethe–Salpeter equation, in the DFT code, from r²SCAN's states on its structure from r²SCAN. Spin–orbit coupling, phonons and the ions' screening are left out."], "caution": "Some of these results are doubtful; see the notes after them.", "values": {"optical_gap_by_G₀W₀_and_the_Bethe–Salpeter_equation_in_eV": "2.42 (estimated for the indirect exciton, with the direct one at 3.93 eV)", "energy_of_the_lowest_direct_exciton_by_G₀W₀_and_the_Bethe–Salpeter_equation_in_eV": 3.93, "excess_of_the_least_direct_gap_over_the_band_gap_by_G₀W₀_before_the_exciton_in_eV": 1.51, "binding_energy_of_the_exciton_that_the_optical_gap_counts_in_eV": 0.19, "band_gap_by_G₀W₀_before_the_exciton_in_eV": 2.61, "is_found_to_have_a_dark_or_weak_lowest_exciton_with_no_bright_line_within_0.4_eV_(counted_as_no_if_its_brightness_isn't_calculated)": false}, "structure": {"cell": {"a": 5.785}, "sites": [["Ag", "4a", 0, 0, 0], ["Br", "4b", 0.5, 0.5, 0.5]], "relaxed_in": "r²SCAN", "starting_structure": "a measured one from the Crystallography Open Database"}, "notes_on_the_results": {"notes": ["Band gap by G₀W₀: 2.61 eV, indirect, from L to Γ. The least direct gap is 4.12 eV, at Γ.", "On r²SCAN's bands, all moved by one shift, the equation binds the lowest singlet exciton by 0.20 eV below the least direct gap, with an electronic permittivity of 4.86 in the random-phase approximation, after numerical corrections to the 0.21 and 0.20 eV that meshes of 1728 and 4096 k-points give. G₀W₀'s own levels, by a run on a coarse mesh, hardly change that.", "The lowest singlet (3 states alike) is bright.", "Optical gap: 2.42 eV, with a numerical error of about 0.25 eV. That error's share from the basis isn't measured for this crystal, but is taken as 40% of G₀W₀'s correction for it, and at least 0.25 eV. The optical gap is an estimate of the indirect exciton's energy. Only the direct exciton is calculated, which lies at 3.93 eV, and the indirect one is taken to be bound as strongly. Light makes an indirect exciton only with a phonon, so absorption begins weakly.", "The compact d levels of Ag converge very slowly with the basis in GW, so where they form a band edge, the gap rests on the DFT code's correction for that basis, and may be off by a few tenths of an eV."], "on_the_method": {"caveats": ["The optical gap is an estimate of the indirect exciton's energy.", "The compact d levels of Ag converge very slowly with the basis in GW, so where they form a band edge, the gap rests on the DFT code's correction for that basis, and may be off by a few tenths of an eV."], "uncertainty_of_the_calculation": {"optical gap": "0.25 eV"}}}, "run_times": {"this_calculation": ["G₀W₀@r²SCAN quasiparticle energies with their ground state, 2 runs (2 atoms, 123 bands, 100 eV screening cutoff): 12 s (128 k-points) and 2.1 min (8×8×8 k-mesh) on 4 vCPUs (Intel Xeon).", "G₀W₀@r²SCAN quasiparticle energies without the basis correction, with their ground state (2 atoms, 8×8×8 k-mesh, 123 bands, 100 eV screening cutoff): 22 s on 4 vCPUs (Intel Xeon).", "G₀W₀@r²SCAN quasiparticle energies with the basis correction, with their ground state (2 atoms, 8×8×8 k-mesh, 86 bands, 100 eV screening cutoff): 21 s on 4 vCPUs (Intel Xeon).", "r²SCAN single point with band energies, 4 runs (2 atoms): from 1 s (6×6×6 k-mesh, bands at 10 k-points) to 2 s (9×9×9 k-mesh, bands at 16 k-points) on 4 vCPUs (Intel Xeon), summing to 6 s.", "r²SCAN DFPT permittivity and Born charges with their ground state (2 atoms, 6×6×6 k-mesh, 6×6×6 k-mesh for the field's response in a reduced basis, 10×10×10 k-mesh for the sum of the electric susceptibility): 14 s on 4 vCPUs (Intel Xeon).", "BSE@r²SCAN singlet and triplet excitons with their ground state and RPA screening, 5 runs (2 atoms): from 2 s (5×5×5 k-mesh, 8 valence and 1 conduction band, 39 empty bands in the screening, 50 eV screening cutoff) to 9.8 min (16×16×16 k-mesh, 8 valence and 1 conduction band, 39 empty bands in the screening, 50 eV screening cutoff) on 16 vCPUs, summing to 12 min.", "BSE@G₀W₀@r²SCAN singlet exciton with its quasiparticle energies and ground state (2 atoms, 5×5×5 k-mesh, 8 valence and 1 conduction band, 110 empty bands in the screening, 100 eV screening cutoff): 8 s on 16 vCPUs (Intel Xeon).", "Together these used 3.5 vCPU-hours."]}}